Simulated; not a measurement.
{"formula": "ScCo2RhB", "space_group": "P4/mmm", "property": "magnetic moments under pressure", "method": {"name": "r²SCAN, from cells of slightly less and more volume with the shape and atoms relaxed, at 0 K", "program": "dft", "known_error": "In our tests of r²SCAN on three strongly magnetic metals, the net moment's fall with pressure was within 12% of the measured one in two of them, but three times too small in YFe₂, and in 29 crystals whose d ln m/d ln V was 1 or more, another meta-GGA found no magnetic order in half, and typically differed by a factor of two in the rest."}, "notes": ["The remaining notes are on the crystal's structure and ground state.", "r²SCAN puts the magnetic metals Cr, Fe and Co too low in energy beside many of their compounds, so one that has been made can seem unstable, most of all where that element is among its competing phases.", "r²SCAN can give a metal moments that are too large, or that the real one lacks, and can choose the wrong order."], "structure": {"cell": {"a": 3.895, "c": 4.061}, "sites": [["Sc", "1a", 0, 0, 0], ["Co", "2e", 0, 0.5, 0.5], ["Rh", "1c", 0.5, 0.5, 0], ["B", "1d", 0.5, 0.5, 0.5]], "relaxed_in": "r²SCAN", "starting_structure": "a calculated one from the Alexandria database"}, "values": {"log_moment_slope_with_log_volume": 2.69, "hydrostatic_bulk_modulus_GPa": 172}, "ground_state": {"method": "r²SCAN", "program": "dft", "energy_above_hull_meV_per_atom": 118, "magnetic_order": "antiferromagnetic"}, "notes_on_the_results": {"notes": ["With 2% less and more volume (steps of 0.02 in ln V), and the shape and atoms relaxed, in the same magnetic order, the pressure changes by +3.61 and −3.26 GPa, which is a bulk modulus of 172 GPa. Each 1% of volume changes a by 0.37% and c by 0.27%.", "The integral of the spin density's size, which is 0.56 μB per atom, changes by −5.27% when squeezed and by +5.47% when stretched, so d ln m/d ln V is 2.69."]}, "run_times": {"this_property": ["r²SCAN relaxation in a fixed cell, 5 runs (10 atoms, 726 k-points, spin-polarised, 1 step): 12 to 40 s each on 16 vCPUs, summing to 1.8 min."]}}